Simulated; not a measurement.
{"subject": "Diffusion of one Mo adatom on Ta(110) with Mo in a quarter of its top layer", "series": ["Adatoms on Ta(110) with Mo in a quarter of its top layer, in which the adatom changes", "Mo adatoms on Ta(110), with a solute in a quarter of its top layer, in which the solute changes"], "substrate": "The cell has Mo₄Ta₆₀ and one adatom, in 11.41 × 11.41 Å at 109°, and is 22.5 Å high. It was cut from the bcc crystal (a = 3.294 Å in r²SCAN+rVV10), with close-packed rows along x, and its lowest 32 atoms are held. The added element's arrangement is a chosen model, p(2×2), and wasn't compared with others, such as mixed, clustered or misfitted ones. The clean slab was relaxed in each semilocal method, also from one random shake, which found nothing lower by over 0.02 eV. No other reconstruction was tried, whatever the real face does.", "method": {"r²SCAN+rVV10": "Plane-wave PAW in the DFT code, with a cutoff of 450 eV (the middle of a smooth one), 3 × 3 k-points centred on Γ, Gaussian smearing of 0.15 eV extrapolated to zero, and a dipole correction. Spin is collinear, with a free moment. Each site and saddle is converged to 0.03 eV/Å on DFT's own forces, and each saddle's DFT curvature along its path is negative or nearly zero, unless a doubt says otherwise. Forces had an SCF tolerance of 1e-6 eV an atom, which is looser than the default. Each energy had the default, and the program's search for lower electronic states.", "PBEsol": "Converged in the same way at its own lattice constant (-0.4%), with a cutoff of 420 eV. Its points began at r²SCAN+rVV10's, and it had no search of its own for other sites or paths.", "RPBE": "Converged in the same way at its own lattice constant (+1.4%), with a cutoff of 420 eV. Its points began at r²SCAN+rVV10's, and it had no search of its own for other sites or paths.", "search": "The learned potential PET-MAD-S v1.6.0 and then PET-OMat-S v1.0.0, corrected to this case's 20 r²SCAN+rVV10 points, proposed the structures. From 13 unlike places it found 2 sites and traced 5 paths between sites, and 2 exchanges with one surface atom, of which DFT followed the lowest if it came within about 0.6 eV of the hops. Every energy here is DFT's, but which sites a saddle joins, and the stability of each point in other directions, rest on that corrected potential. An exchange that DFT didn't follow can still end far below the adatom's lowest site.", "left_out": "The energies have no zero-point or thermal part, and no spin–orbit coupling. The cell is neutral, and the surface has no defects but those named."}, "known_errors": ["No measurement on a strained, capped, alloyed or partly covered metal was compared. Against 87 measured barriers on flat faces, mostly of metals, r²SCAN+rVV10's median error is 26% (0.08 eV), more often too high than too low, which misses our mark of 20%. Between cases that share an adatom or a substrate and differ by over 0.1 eV, it has the right order in 169 of 186 pairs, with a mean error of 47% of the mean difference. The measurements have errors too, and those of different laboratories sometimes differ severalfold. On the 67 that all three have, the median errors are 25% in r²SCAN+rVV10, 26% in PBEsol and 19% in RPBE.", "Against 26 measured adsorption energies of metal atoms, nearly all on metals, r²SCAN+rVV10's median error is 26% (0.53 eV; always guessing the measured median gives 15%), and it binds too strongly in 21. That misses our mark of 10%.", "A harder search from other starts, begun on another potential, was made for 24 random cases of this sort. It changed none of 31 barriers by over 0.03 eV, and 2 more had a value in only one of the searches. Rearranged structures are only met by chance, and it met one over 0.1 eV below the usual search's lowest in 1 of those cases. In one its lowest site was 1.6 eV (20%) higher.", "In 15 random cases on flat metals, two more layers with a finer k-mesh and more vacuum changed barriers by a mean of 0.01 eV (2% of their mean size) and at most 0.03 eV, and adsorption energies by a mean of 0.04 eV (1% or less of their mean size) and at most 0.14 eV. In 1 case the larger cell gave no barrier. In one more the two cells' lowest sites were unlike structures, 2.8 eV apart.", "In 11 random cases on flat metals, a wider cell changed barriers by a mean of 0.01 eV (3% of their mean size) and at most 0.07 eV, and adsorption energies by a mean of 0.04 eV (1% of their mean size) and at most 0.11 eV. In one more the two cells' lowest sites were unlike structures, 1.1 eV apart."], "meanings": "An adsorption energy is from the clean slab and the free atom, and is negative where the atom binds. A barrier for hopping is the highest saddle on the lowest route that was found from the adatom's lowest site to a copy of it, less that site's energy. A structure counts as rearranged, and not as a site, if an atom of the slab has left its place, or if the adatom lies over 2 Å below where it would touch the slab from above (by covalent radii).", "doubts": ["Some of these results are doubtful; see the notes after them."], "energies_eV": {"barrier for hopping, in the easiest direction": {"r²SCAN+rVV10": 1.103, "PBEsol": 1.123, "RPBE": 1.07}, "adsorption energy": {"r²SCAN+rVV10": -5.038, "PBEsol": -6.068, "RPBE": -4.876}}, "agreement_between_methods": ["The barrier for hopping spans 0.053 eV among these 3 methods, or 5% of their mean size.", "The adsorption energy spans 1.192 eV among these 3 methods, or 22% of their mean size.", "They agree on the sign of each energy that more than one of them gives."], "rates_per_second": {"about": "At 25, 100, 250 and 400 °C, for crossing one copy of that saddle from the site that its barrier counts from, by transition-state theory with no tunnelling or recrossing. Every method takes r²SCAN+rVV10's prefactors, which treat the adatom alone, on a held slab, as a quantum harmonic oscillator. The prefactors haven't been checked against measurements, and an error of 0.1 eV in a barrier changes a rate 49-fold at 25 °C and 5.6-fold at 400 °C.", "hopping, in the easiest direction": {"prefactor": "3.2e12, 3.2e12, 3.1e12, 3.1e12 (from vibrations of 2.4, 3.9 and 6.9 THz at the site, and 3.5 and 5.8 THz across the saddle)", "r²SCAN+rVV10": "7.2e-7, 4.0e-3, 7.4e1, 1.7e4", "PBEsol": "3.3e-7, 2.1e-3, 4.8e1, 1.2e4", "RPBE": "2.6e-6, 1.1e-2, 1.5e2, 3.0e4", "fastest_over_slowest": "7.9, 5.2, 3.2, 2.5"}}, "routes_in_r²SCAN+rVV10": {"barrier for hopping, in the easiest direction": "Routes of this height span the whole plane. On the corrected potential one of them has 2 moves, of 2.4 and 3.3 Å, and advances by (-1.9, 5.4) Å."}, "sites_and_saddles_in_r²SCAN+rVV10": {"lowest site": {"place": "a long bridge (the lattice's own site)", "nearest_neighbours_A": "1 Mo at 2.33, 1 Ta at 2.49, 2 Ta at 2.82", "height_over_the_clean_slab's_outermost_atom_A": 1.64, "most_displaced_atom_of_the_slab": "Ta, by 0.10 Å", "adatom's_Bader_charge_e": -0.41, "adatom's_Hirshfeld_moment_muB": 0.0, "change_in_the_work_function_eV": -0.36, "atoms_around_the_adatom_A": "Mo 0.00 0.00 0.00; Mo 0.86 1.22 -1.79; Ta -1.06 -1.49 -1.69; Ta 1.81 -1.50 -1.55; Ta -2.02 1.20 -1.55; Ta -0.09 -0.13 -3.94"}, "saddle of the hop": {"energy_over_the_lowest_site_eV": 1.103, "place": "a short bridge", "nearest_neighbours_A": "1 Ta at 2.41, 1 Ta at 2.42", "height_over_the_clean_slab's_outermost_atom_A": 1.82, "most_displaced_atom_of_the_slab": "Mo, by 0.14 Å", "adatom's_Bader_charge_e": -0.35, "adatom's_Hirshfeld_moment_muB": 0.99, "cell's_moment_muB": 0.44, "change_in_the_work_function_eV": -0.38, "adatom's_rough_share_of_the_motion_along_the_path": 0.92, "atoms_around_the_adatom_A": "Mo 0.00 0.00 0.00; Ta -1.52 0.09 -1.87; Ta 1.48 0.09 -1.91; Ta -0.46 -2.50 -1.75; Mo 0.40 2.69 -1.82; Mo 2.39 -2.62 -1.89; Ta -2.43 2.82 -1.82"}, "other site 1": {"energy_over_the_lowest_site_eV": 0.331, "place": "0.4 Å from a long bridge (the lattice's own site)", "nearest_neighbours_A": "2 Ta at 2.50, 1 Mo at 2.51", "height_over_the_clean_slab's_outermost_atom_A": 1.65, "most_displaced_atom_of_the_slab": "Ta, by 0.13 Å", "adatom's_Bader_charge_e": -0.38, "adatom's_Hirshfeld_moment_muB": 0.0, "change_in_the_work_function_eV": -0.35, "atoms_around_the_adatom_A": "Mo 0.00 0.00 0.00; Ta -0.67 -1.67 -1.72; Ta 1.35 1.19 -1.72; Mo -1.55 1.10 -1.64; Ta 2.16 -1.53 -1.55; Ta 0.33 -0.23 -3.95; Ta 0.24 3.81 -1.62; Ta -3.51 -1.50 -1.62"}}, "clean_surface": {"work_function_eV": {"r²SCAN+rVV10": 4.85, "PBEsol": 4.75, "RPBE": 4.52}, "top_layer's_d_band_centre_from_the_Fermi_level_eV": {"r²SCAN+rVV10": {"Mo": 0.37, "Ta": 1.15}}}, "free_atom": {"moment_muB": {"r²SCAN+rVV10": 6.0, "PBEsol": 6.0, "RPBE": 6.0}}, "notes_on_the_results": {"doubts": ["For the clean slab, the program warned in r²SCAN+rVV10 that it couldn't confirm the electronic state as the lowest."]}, "run_times": ["r²SCAN+rVV10 relaxation of a bulk metal in the DFT code (1 atoms): 12 s on 8 vCPUs (AMD EPYC).", "r²SCAN+rVV10 relaxation of a clean slab (64 atoms): 2,169 s on 16 vCPUs (AMD EPYC).", "search for sites and paths on the learned potential PET-MAD-S v1.6.0 (65 atoms): 332 s on 8 vCPUs (AMD EPYC).", "r²SCAN+rVV10 single points that steer the search in the DFT code, 6 runs (65 atoms): 325 to 1,558 s each on 16 vCPUs (AMD EPYC, AMD EPYC 9755).", "search for sites and paths on the learned potential PET-OMat-S v1.0.0, corrected to the DFT points so far, 4 runs (65 atoms): 100 to 298 s each on 8 vCPUs (AMD EPYC).", "r²SCAN+rVV10 points that settle a minimum, and its search for lower states, in the DFT code, 2 runs (65 atoms): 3,558 to 4,172 s each on 16 vCPUs (AMD EPYC 9755).", "r²SCAN+rVV10 points that settle a saddle, and its search for lower states, in the DFT code (65 atoms): 2,016 s on 16 vCPUs (AMD EPYC).", "r²SCAN+rVV10 single point of a clean slab, with the search for lower states, in the DFT code (64 atoms): 215 s on one H100.", "r²SCAN+rVV10 states of a free atom in the DFT code (1 atoms): 25 s on 8 vCPUs (AMD EPYC).", "r²SCAN+rVV10 single points for the adatom's vibrations in the DFT code, 2 runs (65 atoms): 688 to 3,874 s each on 16 vCPUs (Intel Xeon).", "PBEsol relaxation of a bulk metal in the DFT code (1 atoms): 8 s on 8 vCPUs (AMD EPYC).", "PBEsol relaxation of a clean slab, 2 runs (64 atoms): 58 to 464 s each on 16 vCPUs (AMD EPYC).", "PBEsol single point of a clean slab, with the search for lower states, in the DFT code (64 atoms): 842 s on 16 vCPUs (Intel Xeon).", "PBEsol states of a free atom in the DFT code (1 atoms): 10 s on 8 vCPUs (AMD EPYC).", "PBEsol points that settle a minimum, and its search for lower states, in the DFT code (65 atoms): 823 s on 16 vCPUs (Intel Xeon).", "PBEsol points that settle a saddle, and its search for lower states, in the DFT code (65 atoms): 2,172 s on 16 vCPUs (Intel Xeon).", "RPBE relaxation of a bulk metal in the DFT code (1 atoms): 9 s on 8 vCPUs (AMD EPYC).", "RPBE relaxation of a clean slab, 2 runs (64 atoms): 80 to 1,286 s each on 16 vCPUs (Intel Xeon).", "RPBE single point of a clean slab, with the search for lower states, in the DFT code (64 atoms): 1,088 s on 16 vCPUs (Intel Xeon).", "RPBE states of a free atom in the DFT code (1 atoms): 9 s on 8 vCPUs (AMD EPYC).", "RPBE points that settle a minimum, and its search for lower states, in the DFT code (65 atoms): 1,333 s on 16 vCPUs (Intel Xeon).", "RPBE points that settle a saddle, and its search for lower states, in the DFT code (65 atoms): 1,585 s on 16 vCPUs (Intel Xeon 6975P-C)."]}